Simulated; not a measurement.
{"formula": "FrAtCl2", "space_group": "R-3m", "property": "refractive index and optical absorption", "method": {"name": "r²SCAN+rVV10 by independent particles, moved to HSE06's gap, without excitons, local fields, phonons or spin–orbit coupling", "program": "dft", "known_error": "In our tests on 54 crystals with direct gaps over 1.2 eV, it missed the refractive index measured below the gap by 3% on average, while Abbe numbers were about a quarter too high, and absorption near the edge was often only half the measured."}, "notes": ["If p, d or f levels of At form a band edge, spin–orbit coupling mixes them, which can brighten a weak or forbidden transition, though not one that parity forbids.", "The onsets rest on HSE06's gap, which is too narrow in such halides, and leave out excitons, which lower a real edge and so take back part of that error. In our tests on five, that gap lay from 1.5 eV under the measured edge of absorption to 0.3 above it.", "Coordinates of k are in the reciprocal axes of the conventional cell.", "The remaining notes are on the crystal's structure and ground state.", "Nearly all the compounds of At and Fr from which the hull is built are copies of like elements' compounds, so a missing competing phase is likelier than usual.", "Spin–orbit coupling, left out unless a result names it, is strong in At. In our r²SCAN tests it raised four astatides' formation energies by 0.2 eV per At atom, lowered KAtF₄'s by as much, and narrowed the astatides' gaps by up to 0.9 eV.", "The gap of a halide in r²SCAN+rVV10 is typically 25 to 35% too narrow, by our tests.", "With spin–orbit coupling a gap in r²SCAN+rVV10 is usually too narrow, so it needn't be nearer the real one than the gap without."], "caution": "Some of these results are doubtful; see the notes after them.", "values": {"refractive_index_at_long_wavelengths": 1.95, "electronic_permittivity": 3.79, "refractive_index_at_589_nm": 2.01, "refractive_index_at_589_nm_by_polarisation": {"across c": 1.79, "along c": 2.4}, "birefringence_at_long_wavelengths": 0.524, "birefringence_at_589_nm": 0.613, "abbe_number": 19, "onset_of_direct_absorption_at_1_per_μm_eV": 3.44, "onset_above_band_gap_eV": 0.42, "onset_of_direct_absorption_at_10_per_μm_eV": 5.23, "direct_absorption_at_589_nm_per_μm": 0, "efficiency_of_an_ideal_solar_cell_0.5_μm_thick_by_direct_absorption_percent": 1.3}, "structure": {"cell": {"a": 6.352, "c": 12.566}, "sites": [["Fr", "3a", 0, 0, 0], ["At", "3b", 0, 0, 0.5], ["Cl", "6c", 0, 0, 0.2907]], "relaxed_in": "r²SCAN+rVV10", "starting_structure": "a guess, made by putting other elements into another crystal's structure, with its cell estimated from like compounds, by learned potentials and a fit to DFT's volumes"}, "ground_state": {"method": "r²SCAN+rVV10", "program": "dft", "energy_above_hull_meV_per_atom": 0, "magnetic_order": "none"}, "notes_on_the_results": {"notes": ["Every transition is moved up by 0.78 eV, which makes the least direct gap 3.43 eV, as in HSE06. The band gap in HSE06 is 3.02 eV, and without phonons nothing is absorbed between the two.", "The transition across r²SCAN+rVV10's least direct gap, at a point near k = (0, 0.4, 1.25), is weak: its Kane energy 2|p|²/m is 0.01 eV, as a mean over polarisations (0.02 across c and 0.00 along c). The first transition at that point whose mean Kane energy is 1 eV or more lies 2.01 eV higher.", "Up to 10 eV, the mean ε₂, smoothed by 0.1 eV, has peaks of 0.71 at 3.6 eV, 15 at 5.5 eV and 3.3 at 7.7 eV.", "Sunlight (AM1.5G) offers 1.8 mA/cm² above the band gap of 3.02 eV, of which a film 500 nm thick on a mirror, with no reflection at its front, absorbs 0.5 by direct transitions. With only the radiative loss of a perfect absorber with that gap, a film's efficiency would be 1.3%. With so indirect a gap a real film also absorbs with a phonon's help, as silicon does, and could be far more efficient.", "Spin–orbit coupling, which is left out, narrows the least direct gap by 0.48 eV, and may move the onsets by as much. A solar cell's efficiency could be far from this one."]}, "run_times": {"this_property": ["HSE06 single point with band energies (4 atoms, 4×4×4 k-mesh, bands at 2 k-points): 13 s on 16 vCPUs (AMD EPYC).", "r²SCAN+rVV10 single point with independent-particle optics, 2 runs (4 atoms, 5×5×5 k-mesh): 13 s (1 k-point for the optics, 11 empty bands) and 1.7 min (26 empty bands, k·p interpolation between the k-points) on 4 vCPUs (Intel Xeon).", "Together these used 11 vCPU-minutes."]}}